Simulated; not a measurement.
{"formula": "RbO2", "space_group": "Immm", "property": "electric field gradients and quadrupole couplings", "method": {"name": "r²SCAN", "program": "dft", "known_error": "In our tests on 74 crystals, none a known magnet or with a U, 83 quadrupole couplings lay typically 10% from the measured ones, but small ones can be far off, and in four salts with nearly degenerate d orbitals Fe's Mössbauer splittings were mostly 1.6 to 3 times too large."}, "notes": ["The gradients are for atoms at rest. Vzz is the tensor's principal value of largest size. A coupling is the size of eQVzz/h, for the isotope's tabulated quadrupole moment Q (Stone, IAEA, INDC(NDS)-0833, 2021).", "The gradients are those of the magnetic state, whose order, uneven filling of the orbitals or slight distortion can give a site a gradient or an asymmetry that the structure's symmetry forbids. Where it makes a site's atoms differ, the largest is given. An NQR line leaves out the hyperfine field of that order, which would split it.", "The remaining notes are on the crystal's structure and ground state.", "Where the moments lie on non-metals, the gap in r²SCAN can be far narrower than a hybrid functional's.", "r²SCAN can choose the wrong magnetic order, or give one to a crystal that really has none."], "caution": "Some of these results are doubtful; see the notes after them.", "values": {"sites": {"Rb": {"Vzz_1e21_V_per_m2": 2.0, "asymmetry": 0.01, "Vzz_axis": "along a", "isotope": "87Rb", "quadrupole_coupling_size_MHz": 6.46, "highest_NQR_line_MHz": 3.23}, "O": {"Vzz_1e21_V_per_m2": -24.2, "asymmetry": 0.89, "isotope": "17O", "quadrupole_coupling_size_MHz": 15.0, "highest_NQR_line_MHz": 4.03}}}, "structure": {"cell": {"a": 3.895, "b": 4.317, "c": 7.002}, "sites": [["Rb", "2a", 0, 0, 0], ["O", "4i", 0, 0, 0.4049]], "relaxed_in": "r²SCAN", "starting_structure": "a measured one from the Crystallography Open Database"}, "ground_state": {"method": "r²SCAN", "program": "dft", "energy_above_hull_meV_per_atom": 0, "magnetic_order": "ferromagnetic", "kind_of_order_is_decided_in_this_method": false}, "notes_on_the_results": {"notes": ["Where the asymmetry is near 1, Vzz's sign and axis say little.", "The remaining notes are on the crystal's structure and ground state.", "Its volume ends 8% smaller than in the measured structure from which it began, which is beyond the usual error.", "The crystal's relaxation began in space group I4/mmm with 3 atoms in the primitive cell, and didn't keep that symmetry.", "The magnetic order is undecided, since an order that lay near or below parallel spins in rougher runs has no final run on this structure.", "The gap depends on the magnetic order: on the k-points of the final runs in r²SCAN, an order with opposed spins at +2.9 meV per O has a gap about 0.3 eV wider than the given order's."]}, "run_times": {"this_property": ["r²SCAN single point with electric field gradients (6 atoms, 375 k-points, spin-polarised): 32 s on 4 vCPUs (AMD EPYC)."]}}